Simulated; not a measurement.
{"formula": "CsAuC2", "space_group": "P4/mmm", "property": "Mössbauer parameters", "of": {"nucleus": "197Au"}, "method": {"name": "r²SCAN", "program": "dft", "known_error": "Those of linear gold(I) were 11 to 38% too small, and those of square-planar gold(III) up to 1.9 mm/s off, most of all where the measured one is near zero."}, "notes": ["Spin–orbit coupling is left out, which can move the gradients at and beside Au. In our tests it moved some heavy elements' by next to nothing, and Bi's in Bi₂Se₃ by over half.", "The line was fitted to shifts from −1.47 to +2.45 mm/s, so one outside that range may be further off.", "The remaining notes are on the crystal's structure and ground state.", "In an intermetallic compound, boride, carbide or silicide of a transition metal, the gap in r²SCAN can be too wide as well as too narrow.", "With spin–orbit coupling a gap in r²SCAN is usually too narrow, so it needn't be nearer the real one than the gap without."], "structure": {"cell": {"a": 4.787, "c": 5.191}, "sites": [["Cs", "1a", 0, 0, 0], ["Au", "1d", 0.5, 0.5, 0.5], ["C", "2h", 0.5, 0.5, 0.1194]], "relaxed_in": "r²SCAN", "starting_structure": "a calculated one from the Materials Project"}, "values": {"sites": {"Au": {"isomer_shift_mm_per_s": null, "quadrupole_splitting_mm_per_s": -10.86, "Vzz_1e21_V_per_m2": -102, "asymmetry": 0, "Vzz_axis": "along c (towards a neighbouring C)"}}}, "ground_state": {"method": "r²SCAN", "program": "dft", "energy_above_hull_meV_per_atom": 314, "magnetic_order": "none"}, "notes_on_the_results": {"notes": ["The parameters are for atoms at rest. Velocities are for the γ ray of 77.3 keV. The splitting has the sign of eQVzz, for the ground level's tabulated quadrupole moment Q of +547 mb (Stone, IAEA, INDC(NDS)-0833, 2021).", "At Au the isomer shift comes out as +5.14 mm/s.", "By Löwdin's projections in the DFT code, Au's d orbitals hold 9.49 electrons, and dxy + dx²−y² − (dxz + dyz)/2 − dz² is +0.38, with z along the axis of Vzz. These counts move charge from anions to cations, so they compare only between sites with like neighbours, and to about 0.03 electron. A positive imbalance makes Vzz more positive, but uneven p orbitals, which aren't counted, often outweigh it.", "The isomer shift is against a source in Pt, from the density at the nucleus by a straight line that is fitted to the measured shifts of 12 sites. It misses those by nearly a fifth of their range, so the shift isn't given as a value."]}, "run_times": {"this_property": ["r²SCAN single point with electric field gradients (4 atoms, 320 k-points): 7 s on 4 vCPUs (Intel Xeon).", "r²SCAN single point (4 atoms, 320 k-points): 4 s on 4 vCPUs (AMD EPYC).", "Together these used 44 vCPU-seconds."]}}